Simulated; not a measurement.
{"formula": "K6O3F", "space_group": "P2_1/m", "property": "relaxed structure and formation energy", "method": {"name": "r²SCAN", "program": "dft", "known_error": "On oxides and halides in our tests, it missed measured formation enthalpies by 0.07 eV per atom and volumes by 1% on average. Its competing phases and elements may have used any of our builds. Put on one zero, their energies agreed within 0.13 meV per atom in nine of ten, but about one magnetic run in fifty ended in another state."}, "notes": ["A learned potential took the relaxation's first steps, and DFT finished it. No distortion of lower symmetry was looked for, except any that an order of spins or orbitals brings, so the crystal may be unstable against one.", "The hull is built from a list of measured and predicted phases of these elements, in the same method. Most of those were relaxed by a learned potential and then loosely by DFT, which in a few left the potential's cell as it was.", "The states at the Fermi level are averaged over about 0.1 eV.", "A label such as K1 counts that element's sites, in the structure's order.", "The formation energy is relative to bcc K, O₂ molecules and F₂ molecules.", "Our list of phases has no other structure of this formula, so none was compared.", "r²SCAN can give a metal moments that are too large, or that the real one lacks, and can choose the wrong order."], "caution": "Some of these results are doubtful; see the notes after them.", "structure": {"cell": {"a": 10.409, "b": 3.89, "c": 11.127, "beta": 105.75}, "sites": [["K", "2e", 0.0353, 0.25, 0.3991], ["K", "2e", 0.0926, 0.25, 0.9313], ["K", "2e", 0.3776, 0.25, 0.543], ["K", "2e", 0.593, 0.25, 0.9261], ["K", "2e", 0.695, 0.25, 0.249], ["K", "2e", 0.7556, 0.25, 0.7173], ["O", "2e", 0.0777, 0.25, 0.1721], ["O", "2e", 0.3382, 0.25, 0.9073], ["O", "2e", 0.8055, 0.25, 0.4913], ["F", "2e", 0.4532, 0.25, 0.3267]], "relaxed_in": "r²SCAN", "before_relaxation": {"source": "a calculated one from the Alexandria database", "space_group": "P2_1/m", "cell": {"a": 10.697, "b": 3.957, "c": 11.275, "beta": 106.1}, "sites": [["K", "2e", 0.0362, 0.25, 0.3984], ["K", "2e", 0.0946, 0.25, 0.9341], ["K", "2e", 0.3776, 0.25, 0.543], ["K", "2e", 0.5878, 0.25, 0.9233], ["K", "2e", 0.7007, 0.25, 0.2448], ["K", "2e", 0.7661, 0.25, 0.723], ["O", "2e", 0.0699, 0.25, 0.172], ["O", "2e", 0.3388, 0.25, 0.9116], ["O", "2e", 0.8071, 0.25, 0.4902], ["F", "2e", 0.4523, 0.25, 0.3282]]}}, "values": {"formation_energy_eV_per_atom": -1.431, "energy_above_hull_meV_per_atom": 90, "cohesive_energy_eV_per_atom": 2.88, "band_gap_eV": 0.0, "states_at_fermi_level_per_eV_per_atom": 0.67, "unenhanced_sommerfeld_coefficient_mJ_per_K2_per_mol_of_atoms": 1.57, "density_g_per_cm3": 2.31, "volume_Å3_per_atom": 21.68, "magnetic_order": "ferromagnetic", "kind_of_order_is_decided_in_this_method": false, "net_moment_μB_per_formula_unit": 1.0, "dimensions_of_bonding": 3, "is_polar": false, "nearest_neighbours_Å": {"K–O": 2.57, "K–F": 2.73}, "neighbours": {"K1 and K2": "4 O at 2.63 to 2.85 Å [KO₄, with angles of 93 to 135°]", "K3": "2 O at 2.68 Å and 3 F (1 at 2.73 and 2 at 2.76 Å) [KO₂F₃ square pyramid]", "K4": "3 O (1 at 2.60 and 2 at 2.65 Å), 1 K at 3.22 Å and 2 F at 3.35 Å", "K5": "3 O (2 at 2.57 and 1 at 2.63 Å) and 1 F at 2.87 Å [KO₃F, with angles of 82, 98, 104 and 129°]", "K6": "3 O (2 at 2.67 and 1 at 2.70 Å) and 2 F at 2.86 Å [KO₃F₂ square pyramid]", "O1": "6 K (4 at 2.67, 1 at 2.68 and 1 at 2.73 Å)", "O2": "6 K at 2.57 to 2.65 Å", "O3": "7 K at 2.63 to 2.85 Å", "F": "8 K (6 at 2.73 to 2.87 and 2 at 3.35 Å)"}, "shortest_distances_of_other_pairs_Å": {"K–K": 3.2}, "lowest_mixture_of_other_formulas": [{"formula": "K2O", "space_group": "Fm-3m", "share_of_atoms": 0.6, "formation_energy_eV_per_atom": -1.167, "structure_is_from": "the Materials Project"}, {"formula": "KF", "space_group": "Fm-3m", "share_of_atoms": 0.2, "formation_energy_eV_per_atom": -2.929, "structure_is_from": "the Materials Project"}, {"formula": "K2O2", "space_group": "Cmce", "share_of_atoms": 0.2, "formation_energy_eV_per_atom": -1.18, "structure_is_from": "the Materials Project"}], "energy_above_that_mixture_meV_per_atom": 90}, "notes_on_the_results": {"notes": ["Another state ties with parallel spins, which are shown by convention.", "The magnetic order is undecided, since the lowest states are too close to rank with confidence.", "The crystal's carriers and moments are those of holes in its anions' p bands. A functional without exact exchange spreads such holes too far, and so can a hybrid on the same symmetric structure. A real crystal would probably trap them, on single anions or in bonds between two, and not be a magnetic metal."]}, "run_times": {"relaxation_and_ground_state": ["The learned potential PET-MAD, first guess at the structure, which DFT may not use (20 atoms): 12 s on 4 vCPUs (AMD EPYC).", "r²SCAN single point, 2 runs (20 atoms, 24 k-points, spin-polarised): 13 to 14 s each on 4 vCPUs (AMD EPYC).", "r²SCAN single point, 58 runs: from 4 s (20 atoms, 80 k-points, light settings) to 4.4 min (80 atoms, 64 k-points, spin-polarised) on 16 vCPUs (AMD EPYC), summing to 22 min.", "r²SCAN relaxation, 4 runs (spin-polarised): from 12 s (20 atoms, 90 k-points, 3 steps) to 5.8 min (80 atoms, 36 k-points, 10 steps) on 16 vCPUs (AMD EPYC), summing to 6.7 min.", "r²SCAN single point with band energies, 2 runs (20 atoms, 256 k-points, spin-polarised): 25 s (bands at 10 k-points) and 46 s (bands at 161 k-points) on 16 vCPUs (AMD EPYC).", "Together these used 8.1 vCPU-hours."]}}